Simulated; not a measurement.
{"title": "Selective deposition: binding and first reactions of SiH₄ [silane] on amorphous SiO₂ with 4.1 OH per nm²", "notation": "A star marks what is bound to the surface.", "series": [{"series": "Selective deposition: SiH₄ [silane] on each surface", "what_changes": "the surface"}, {"series": "Selective deposition: each precursor on amorphous SiO₂ with 4.1 OH per nm²", "what_changes": "the precursor"}], "method": {"slab": "The slab was cut from a glass that the learned potential PET-MAD-S 1.6 quenched from the melt, and that r²SCAN+rVV10 relaxed to zero stress. Its lower part is held, and the cut bonds there are capped with H or OH. That potential chose which silanols to condense, and annealed the top, and r²SCAN+rVV10 then chose among several forms. For this record DFT relaxed all but the 34 held atoms of the slab's 101 (Si₂₉H₁₂O₆₀), in a periodic cell of 12.05 by 12.04 Å at 91° (1.45 nm²) that is 27.5 Å high.", "dft": "Plane-wave PAW DFT, with a cutoff of 540 eV (around which the plane waves fade out), the Γ point alone, Gaussian smearing of 0.01 eV and a dipole correction. Each gas is one molecule in a box, at the same cutoff. Structures were converged on r²SCAN+rVV10's own forces, to 0.03 eV/Å unless a doubt says otherwise, by our optimiser, in which a learned potential only chooses the next point. Each energy is then a single point with a search for lower electronic states, magnetic ones included. The values in HSE06-D3(BJ), optB88-vdW, rev-vdW-DF2 and ωB97M-V are such single points on r²SCAN+rVV10's structures, and not those methods' own minima or saddles.", "search_for_poses": "Poses of the whole molecule were proposed by the learned potential PET-MAD-S 1.6.0 and another learned potential, from 208 starts and by brief heating. DFT relaxed 6 of the lowest. The bound state is the lowest that stayed whole, of those and of the reactions' own starts, and a lower one may exist.", "search_for_reactions": "The sorts of reaction were chosen by rule, from the molecule's groups and the face's sites. Each was searched with the potential PET-MAD (PET-MAD-S 1.6, learned from r²SCAN without spin), with D3(BJ) added, from many docked starts at a few sites of each kind and from the lowest poses, by climbing from half-made bonds and by driving them. A second search with a learned potential proposed further paths. DFT followed the likeliest paths of the likeliest sorts, going by their tops and by how firmly their products are held. A product is its own path's, and a lower one may lie at another site. A saddle has a negative curvature in DFT, and was followed down on both sides. No barrier was searched for between the gas, the bound state and a path's own start. A lower path, or another reaction altogether, may exist.", "warnings": "The optimiser's points go through the program's interface for dynamics, which can warn of a trajectory's energy whenever the search jumps to an unrelated structure. A real change of electronic state at a given structure shows against its single point, and is then listed as a doubt.", "states": "All of these are r²SCAN+rVV10's, unless a key names another method. An atom's number is its place in the cell, and a bonded neighbour is any atom within about 1.3 times the sum of the covalent radii, which at a saddle can be a mere contact. Energies count from the surface before the step, with any arriving gas far away. An imaginary wavenumber is from DFT's curvature along a direction that the optimiser's model gave, so its size is a lower limit. A slab's gap and edges are those of the whole thin slab at its k-points, surface states and underside included, so they aren't the material's own. Where a molecule has no bound empty level, its LUMO is a state of its box. The dipole is the whole cell's, and is positive where its positive end is on top. Lists of vibrations hold the other atoms still, and so can give a smaller imaginary one. Positions are those of the molecule and the atoms that hold it, with the vacuum along +z."}, "known_errors": ["This method's transition states missed our check against measurements: r²SCAN+rVV10 put 18 of 19, mostly of small molecules on silicon and metals, lower against the gas than experiments do, and was off by 0.38 eV on average (76% of their mean size, or 3.7 decades in a rate at 250 °C), and rev-vdW-DF2 by 0.30 eV (59%). A second check judged r²SCAN+rVV10's mean errors by pass marks that we fixed beforehand. Its measurements are mostly of small molecules, and its desorptions mostly of weakly bound ones, near 200 K. The 55 free-energy barriers to desorption from metals were 22% off, mostly too high, which passes, but is no better than guessing one value for all (rev-vdW-DF2 was 30% off, mostly too low, and misses). Without Au and Ag r²SCAN+rVV10's error is 32%, which would miss. The 31 on bare oxides and graphite were 18% off, which passes (rev-vdW-DF2 was 29% off, and misses). The 20 prefactors of desorption were 1.5 decades off, mostly too high, which only just passes, but is no better than guessing one value for all. The 16 free-energy barriers to a first reaction on metals were 26% off, mostly too low, which misses (rev-vdW-DF2 was 26% off, mostly too low, and misses). The 14 free-energy barriers to a layer's decomposition on metals were 51% off, mostly too high, which misses, and is no better than guessing one value for all (rev-vdW-DF2 was 50% off, and misses). The worst was four times too high, in a perfect layer that left its fragments no free site, and 3 more layers gave no value. The 10 chances that a precursor reacts at a collision were 4.2 decades off, too high in 8, which misses, and is no better than guessing one value for all (rev-vdW-DF2 was 4.0 decades off, too high in 8, and misses). About half of those references are our estimates from the dose that saturates a face, whereas the calculation is for its best site. The 12 chances that H₂ or CH₄ reacts at a collision with a metal were 1.6 decades off, too high in 12, which passes (rev-vdW-DF2 was 1.0 decades off, too high in 10, and passes). The 43 full layers' densities were 27% off, which misses. On metals the outcome was right for 42 of 43 molecules that react on heating, and 18 of 27 that leave whole, which misses. Another 5 of its slowest cases hadn't ended. No rate was checked for a precursor of Mo, Ru or Hf, on a native oxide, or for any precursor on a layer.", "In r²SCAN+rVV10, 39 bound states moved by 0.02 eV on average (1% of the binding), and by 0.2 eV at most. The tops of 34 fastest reactions moved by 0.11 eV (11% of the barrier): four were lower by 0.1 to 0.5 eV, and three were higher, the worst by 0.8 and 1.2 eV. Once a slower reaction's top fell by 0.5 eV, which made it the fastest. Both searches share their potentials and their rules for sites, so they can miss the same path.", "Outside the rates, energies are electronic ones, extrapolated to no smearing, with no zero-point, thermal or entropy terms and no spin–orbit coupling. They hold for this slab and coverage, and the slab's size wasn't varied for this case.", "The face is one ideal slab, without steps, defects or impurities other than any that its description names, and it carries one such molecule in each cell.", "These are calculated steps on ideal slabs, and no forecast of whether or where a film grows, even where the methods agree. A rule that we built on such steps called 22 of 50 published cases of selective deposition rightly (44%), where always saying “no selectivity” gets 25.", "The SiO₂ slab isn't in its lowest form. The values here count from the slab as it was prepared, unless they say otherwise."], "doubts": ["This is one patch of 1.5 nm² of one glass, whose sites differ from each other and from other patches'. It has strained small rings, and hollows about 5 Å deep."], "binding": {"value": {"quantity": "adsorption energy, which is negative where it binds. With its sign turned it's the barrier to desorption, if none lies in the way of adsorption", "eV": {"r²SCAN+rVV10": -0.33, "HSE06-D3(BJ)": -0.41, "optB88-vdW": -0.44, "rev-vdW-DF2": -0.31, "ωB97M-V": -0.37}, "agreement": "The slab's 5 methods with dispersion agree on the sign, and span 0.13 eV, or 39% of r²SCAN+rVV10's value."}, "relaxed_poses_above_the_lowest_in_r²SCAN+rVV10_eV": "0.00, 0.02, 0.03, 0.04, 0.06, 0.06. These are the relaxations' own energies, before any search for a lower magnetic state.", "held_by": "no bond or hydrogen bond, going by distances", "shortest_distances_Å": {"its Si to the face's O": 3.23}, "states": {"the surface alone": {"bonded_neighbours_Å": {"O89": "Si62 1.63, Si75 1.64", "O94": "H95 0.97, Si72 1.60"}, "bader_charges_e": {"O89": -1.67, "O94": -1.48}, "gap_eV": {"r²SCAN+rVV10": 6.22, "HSE06-D3(BJ)": 7.34}, "band_edges_from_the_vacuum_eV": {"r²SCAN+rVV10": {"highest_filled": -8.15, "lowest_empty": -1.93}, "HSE06-D3(BJ)": {"highest_filled": -9.09, "lowest_empty": -1.75}}, "dipole_e_Å": -0.49}, "the free molecule": {"bonded_neighbours_Å": {"Si102": "H103 1.48, H105 1.48, H104 1.48, H106 1.48"}, "bader_charges_e": {"Si102": 2.77}, "homo_lumo_gap_eV": {"r²SCAN+rVV10": 8.81, "HSE06-D3(BJ)": 9.02}}, "the bound molecule": {"bonded_neighbours_Å": {"O89": "Si62 1.63, Si75 1.64", "O94": "H95 0.97, Si72 1.60", "Si102": "H106 1.48, H105 1.48, H103 1.48, H104 1.49"}, "bader_charges_e": {"O89": -1.68, "O94": -1.48, "Si102": 2.77, "sum over the atoms from the gas": 0.01}, "gap_eV": {"r²SCAN+rVV10": 6.21, "HSE06-D3(BJ)": 7.28}, "dipole_e_Å": -0.47}}, "vibrations": {"method": "r²SCAN+rVV10, harmonic, with imaginary wavenumbers written as negative", "moving_atoms": "H4Si", "zero_point_energy_less_the_reactants_eV": 0.04, "wavenumbers_per_cm": [2249, 2245, 2235, 2192, 976, 970, 907, 905, 896, 262, 204, 143, 73, 56, 41]}, "positions_Å": "Si62 1.18 6.12 12.74; Si72 8.25 6.45 14.73; Si75 1.18 8.45 14.36; O89 1.97 7.18 13.70; O94 7.12 7.39 15.37; H95 7.03 8.32 15.13; Si102 4.29 5.83 15.53; H103 4.77 5.73 14.13; H104 2.99 5.12 15.65; H105 4.09 7.25 15.90; H106 5.26 5.19 16.45"}, "reactions": [{"sort": "exchange of its H with the face's O–H", "equation": "O–H* + SiH₄ → O–SiH₃* + H₂", "reacting_bonds": {"where_the_path's_search_began": "at an OH bonded to one Si, with the proton of a neighbour, an OH bonded to one Si", "bonds_to_form": ["H99–H106", "Si102–O96"], "bonds_to_break": ["O98–H99", "Si102–H106"], "pairs_that_the_search_drew_together": ["H97–O98"], "bonds_free_to_break_or_stay": ["O96–H97"]}, "outcome": "One saddle was found on the path.", "values": [{"quantity": "barrier, from the bound molecule to the highest saddle", "eV": {"r²SCAN+rVV10": 1.5, "HSE06-D3(BJ)": 1.64, "optB88-vdW": 1.55, "rev-vdW-DF2": 1.48, "ωB97M-V": 1.82}, "agreement": "The slab's 5 methods with dispersion span 0.34 eV, or 23% of r²SCAN+rVV10's value."}, {"quantity": "energy of the highest saddle, from the reactants apart", "eV": {"r²SCAN+rVV10": 1.17, "HSE06-D3(BJ)": 1.23, "optB88-vdW": 1.12, "rev-vdW-DF2": 1.17, "ωB97M-V": 1.45}, "agreement": "The slab's 5 methods with dispersion agree on the sign, and span 0.33 eV, or 28% of r²SCAN+rVV10's value."}, {"quantity": "reaction energy with all the products on the surface, from the reactants apart", "eV": {"r²SCAN+rVV10": -0.87, "HSE06-D3(BJ)": -0.84, "optB88-vdW": -1.02, "rev-vdW-DF2": -0.87, "ωB97M-V": -0.89}, "agreement": "The slab's 5 methods with dispersion agree on the sign, and span 0.18 eV, or 21% of r²SCAN+rVV10's value."}, {"quantity": "reaction energy with the by-product in the gas, from the reactants apart", "eV": {"r²SCAN+rVV10": -0.84, "HSE06-D3(BJ)": -0.8, "optB88-vdW": -0.98, "rev-vdW-DF2": -0.84, "ωB97M-V": -0.85}, "agreement": "The slab's 5 methods with dispersion agree on the sign, and span 0.18 eV, or 21% of r²SCAN+rVV10's value."}, {"quantity": "desorption energy of the by-product, which includes the surface's relaxation afterwards, with no barrier searched for", "eV": {"r²SCAN+rVV10": 0.03, "HSE06-D3(BJ)": 0.05, "optB88-vdW": 0.04, "rev-vdW-DF2": 0.03, "ωB97M-V": 0.03}, "agreement": "The slab's 5 methods with dispersion agree on the sign, and span 0.02 eV."}], "states": [{"state": "the path's start", "is": "a minimum", "energy_eV": -0.23, "lengths_Å": {"H99–H106": 3.7, "Si102–O96": 3.1, "O98–H99": 0.96, "Si102–H106": 1.48, "H97–O98": 1.81, "O96–H97": 0.97}, "bonded_neighbours_Å": {"O96": "H97 0.97, Si72 1.61", "H97": "O96 0.97", "O98": "H99 0.96, Si74 1.63", "H99": "O98 0.96", "Si102": "H106 1.48, H104 1.48, H103 1.48, H105 1.49", "H106": "Si102 1.48"}, "bader_charges_e": {"O96": -1.49, "H97": 0.65, "O98": -1.43, "H99": 0.62, "Si102": 2.78, "H106": -0.69, "sum over the atoms from the gas": 0.02}, "gap_eV": {"r²SCAN+rVV10": 6.2, "HSE06-D3(BJ)": 7.31}, "dipole_e_Å": -0.25}, {"state": "the saddle", "is": "a saddle", "energy_eV": 1.17, "lengths_Å": {"H99–H106": 1.03, "Si102–O96": 1.83, "O98–H99": 1.19, "Si102–H106": 1.71, "H97–O98": 1.37, "O96–H97": 1.09}, "angles_deg": {"O98–H99–H106": 162, "Si102–H106–H99": 121, "H106–Si102–O96": 82, "H97–O96–Si102": 111}, "imaginary_wavenumber_per_cm": 1023, "bonded_neighbours_Å": {"O96": "H97 1.09, Si72 1.68, Si102 1.83", "H97": "O96 1.09", "O98": "H99 1.19, Si74 1.61", "H99": "O98 1.19", "Si102": "H105 1.49, H104 1.49, H103 1.51, H106 1.71, O96 1.83", "H106": "Si102 1.71"}, "bader_charges_e": {"O96": -1.58, "H97": 0.66, "O98": -1.45, "H99": 0.47, "Si102": 2.89, "H106": -0.56}, "gap_eV": {"r²SCAN+rVV10": 4.68, "HSE06-D3(BJ)": 5.42}, "dipole_e_Å": -0.48}, {"state": "the path's end", "is": "a minimum", "energy_eV": -0.87, "lengths_Å": {"H99–H106": 0.74, "Si102–O96": 1.66, "O98–H99": 2.73, "Si102–H106": 4.23, "H97–O98": 0.97, "O96–H97": 1.89}, "bonded_neighbours_Å": {"O96": "Si72 1.63, Si102 1.66", "H97": "O98 0.97", "O98": "H97 0.97, Si74 1.60", "H99": "H106 0.74", "Si102": "H105 1.48, H104 1.48, H103 1.48, O96 1.66", "H106": "H99 0.74"}, "bader_charges_e": {"O96": -1.68, "H97": 0.64, "O98": -1.48, "H99": 0.02, "Si102": 2.94, "H106": -0.02}, "gap_eV": {"r²SCAN+rVV10": 6.43, "HSE06-D3(BJ)": 7.47}, "dipole_e_Å": -0.41}, {"state": "the surface after the step", "is": "a minimum", "lengths_Å": {"Si102–O96": 1.66, "H97–O98": 0.97, "O96–H97": 1.91}, "bonded_neighbours_Å": {"O96": "Si72 1.63, Si102 1.66", "H97": "O98 0.97", "O98": "H97 0.97, Si74 1.60", "Si102": "H105 1.48, H104 1.48, H103 1.48, O96 1.66"}, "bader_charges_e": {"O96": -1.68, "H97": 0.64, "O98": -1.47, "Si102": 2.94}, "gap_eV": {"r²SCAN+rVV10": 6.43, "HSE06-D3(BJ)": 7.47}, "band_edges_from_the_vacuum_eV": {"r²SCAN+rVV10": {"highest_filled": -8.22, "lowest_empty": -1.79}, "HSE06-D3(BJ)": {"highest_filled": -9.06, "lowest_empty": -1.59}}, "dipole_e_Å": -0.4}, {"state": "the leaving gas", "is": "a molecule of H₂", "lengths_Å": {"H99–H106": 0.74}, "bonded_neighbours_Å": {"H99": "H106 0.74", "H106": "H99 0.74"}, "bader_charges_e": {"H99": 0.0, "H106": 0.0}, "homo_lumo_gap_eV": {"r²SCAN+rVV10": 10.91, "HSE06-D3(BJ)": 11.49}}], "vibrations_at_its_top": {"method": "r²SCAN+rVV10, harmonic, with imaginary wavenumbers written as negative", "moving_atoms": "H6O2Si", "zero_point_energy_less_the_reactants_eV": -0.08, "wavenumbers_per_cm": [2198, 2184, 2045, 1883, 1785, 1681, 1373, 1282, 1122, 1093, 1071, 1013, 1006, 878, 800, 734, 708, 567, 401, 345, 296, 262, 236, 185, 120, 53, -1016]}, "positions_Å": {"the saddle": "Si72 8.35 6.39 14.71; Si74 7.40 1.94 14.84; O96 7.36 5.38 15.61; H97 7.61 4.33 15.76; O98 7.44 3.00 16.05; H99 6.41 3.48 16.41; Si102 5.55 5.63 15.75; H103 5.75 6.93 15.00; H104 4.65 4.93 14.80; H105 4.93 6.15 16.99; H106 5.67 4.16 16.61", "the surface after the step": "Si72 8.39 6.51 14.68; Si74 7.40 1.94 14.84; O96 7.29 5.75 15.61; H97 7.52 3.88 15.95; O98 7.45 2.93 16.10; Si102 5.64 5.96 15.66; H103 5.32 7.38 15.38; H104 4.99 5.09 14.66; H105 5.19 5.60 17.02"}}], "rates": {"about": "Rates are by transition-state theory, from each named method's energies on r²SCAN+rVV10's structures, with a value for each temperature. The spread is the range of the methods' logarithms. rev-vdW-DF2 and optB88-vdW are close kin, so their agreement shows little. Gases are ideal, with their translation, rigid rotation, symmetry number and spin. Calculated vibrations are r²SCAN+rVV10's harmonic ones, of the whole molecule and of the surface's light atoms that it engages. A small imaginary one counts as real, and any under 50 cm⁻¹ is raised to that. Every site is taken to cover 0.2 nm², to match the calculated one, to ignore its neighbours and to trap each molecule that strikes it while it's empty. Desorption follows from that by detailed balance. “At once” marks a constant over kT/h, about 10¹³ s⁻¹, where this theory fails and no spread is given. A reaction's rate is how fast an unreacted site is converted for good, if that were its only reaction. A product can fall back until its by-product leaves, or until a further step uses it up, which is assumed to take a second. Only the time that a site spends unreacted is counted, so a rate can exceed that step's. The rate includes the wait for a molecule, so it can't exceed the collisions, and methods that all reach that limit may still differ on the barrier. Tunnelling, other conformers and a weakly bound molecule's free gliding are left out, so the spread isn't the whole error. These are single steps on an ideal face, and not rates of growth.", "celsius": [150, 250, 350, 450], "gas_pressure_Pa": 10, "log10_collisions_with_a_site_per_second": [4.7, 4.6, 4.6, 4.5], "the_whole_molecule": {"vibrations": "calculated", "entropy_of_adsorption_J_per_mol_K_at_250_C_and_1_bar": -110, "desorption": {"log10_prefactor_per_second_at_250_C": 14.1, "arrhenius_activation_energy_eV_at_250_C": {"r²SCAN+rVV10": 0.21, "rev-vdW-DF2": 0.2, "optB88-vdW": 0.32, "HSE06-D3(BJ)": 0.3, "ωB97M-V": 0.26}, "log10_rate_constant_per_second": {"r²SCAN+rVV10": [11.5, 12.1, 12.4, 12.6], "rev-vdW-DF2": [11.7, 12.2, 12.5, 12.7], "optB88-vdW": [10.2, 11.0, 11.5, 11.8], "HSE06-D3(BJ)": [10.6, 11.3, 11.7, 12.0], "ωB97M-V": [11.1, 11.7, 12.0, 12.3], "spread": [1.5, 1.2, 1.0, 0.9]}}, "log10_share_of_sites_taken_if_it_did_not_react": {"r²SCAN+rVV10": [-6.9, -7.4, -7.8, -8.0], "rev-vdW-DF2": [-7.1, -7.6, -7.9, -8.2], "optB88-vdW": [-5.6, -6.4, -6.9, -7.3], "HSE06-D3(BJ)": [-5.9, -6.7, -7.2, -7.5], "ωB97M-V": [-6.4, -7.1, -7.5, -7.8], "spread": [1.5, 1.2, 1.0, 0.9]}}, "reactions": [{"equation": "O–H* + SiH₄ → O–SiH₃* + H₂", "vibrations": "calculated", "over_its_transition_state_from_the_bound_molecule": {"log10_prefactor_per_second_at_250_C": 10.7, "arrhenius_activation_energy_eV_at_250_C": {"r²SCAN+rVV10": 1.32, "rev-vdW-DF2": 1.31, "optB88-vdW": 1.38, "HSE06-D3(BJ)": 1.46, "ωB97M-V": 1.64}, "log10_rate_constant_per_second": {"r²SCAN+rVV10": [-5.1, -2.1, 0.0, 1.5], "rev-vdW-DF2": [-4.9, -1.9, 0.1, 1.6], "optB88-vdW": [-5.7, -2.5, -0.4, 1.1], "HSE06-D3(BJ)": [-6.7, -3.4, -1.1, 0.5], "ωB97M-V": [-8.9, -5.1, -2.6, -0.8], "spread": [4.0, 3.2, 2.7, 2.4]}}, "log10_reverse_rate_constant_per_second": {"r²SCAN+rVV10": [-15.3, -10.8, -7.8, -5.7], "rev-vdW-DF2": [-15.3, -10.8, -7.8, -5.7], "optB88-vdW": [-16.4, -11.8, -8.6, -6.4], "HSE06-D3(BJ)": [-15.7, -11.2, -8.1, -5.9], "ωB97M-V": [-18.8, -13.7, -10.2, -7.8], "spread": [3.5, 2.9, 2.4, 2.1]}, "desorption_of_its_by_product": {"log10_prefactor_per_second_at_250_C": 11.8, "log10_rate_constant_per_second": {"r²SCAN+rVV10": [12.5, 12.4, 12.3, 12.2], "rev-vdW-DF2": [12.5, 12.4, 12.2, 12.2], "optB88-vdW": [12.4, 12.3, 12.2, 12.1], "HSE06-D3(BJ)": [12.3, 12.2, 12.1, 12.0], "ωB97M-V": [12.4, 12.3, 12.2, 12.1], "spread": [0.2, 0.2, 0.2, 0.2]}}, "log10_chance_that_a_colliding_molecule_reacts_before_it_leaves": {"r²SCAN+rVV10": [-16.6, -14.1, -12.4, -11.1], "rev-vdW-DF2": [-16.6, -14.1, -12.4, -11.1], "optB88-vdW": [-15.9, -13.6, -11.9, -10.7], "HSE06-D3(BJ)": [-17.3, -14.7, -12.9, -11.5], "ωB97M-V": [-19.9, -16.8, -14.6, -13.0], "spread": [4.0, 3.2, 2.7, 2.3]}, "log10_rate_per_site_per_second": {"r²SCAN+rVV10": [-12.0, -9.5, -7.8, -6.6], "rev-vdW-DF2": [-12.0, -9.5, -7.8, -6.6], "optB88-vdW": [-11.3, -9.0, -7.3, -6.2], "HSE06-D3(BJ)": [-12.7, -10.1, -8.3, -7.0], "ωB97M-V": [-15.3, -12.2, -10.1, -8.5], "spread": [4.0, 3.2, 2.8, 2.3]}}]}, "run_times": ["placing of the adsorbate's starts, by geometry alone: 2 s on 4 vCPUs (Intel Xeon).", "relaxations with a learned potential, and not DFT, 2 runs (106 atoms): 2 to 24 s each on one shared H100.", "anneals by molecular dynamics, and relaxations with a learned potential, and not DFT, 2 runs (104 to 106 atoms): 26 to 43 s each on one shared H100.", "search for poses with the learned potential PET-MAD-S 1.6.0 and D3 (106 atoms): 1,542 s on 16 vCPUs (AMD EPYC).", "r²SCAN+rVV10 relaxation, with the learned potential PET-MAD choosing the steps, 11 runs (101 to 106 atoms): 36 to 78 s each on 16 vCPUs (AMD EPYC, Intel Xeon).", "r²SCAN+rVV10 single point, with a search for lower electronic states, 9 runs (101 to 106 atoms): 39 to 170 s each on 16 vCPUs (AMD EPYC, Intel Xeon).", "r²SCAN+rVV10 relaxation of a molecule in the DFT code, with the learned potential PET-MAD choosing the steps, 2 runs (2 to 5 atoms): 28 to 49 s each on 8 vCPUs (AMD EPYC, Intel Xeon).", "r²SCAN+rVV10 single point of a molecule in the DFT code, with a search for lower electronic states, 2 runs (2 to 5 atoms): 35 to 59 s each on 8 vCPUs (AMD EPYC, Intel Xeon).", "search for the step's paths with the learned potential PET-MAD and D3(BJ) (106 atoms): 2,824 s on 16 vCPUs (AMD EPYC).", "first guesses at the step's saddles with the learned potential PET-MAD and D3(BJ) (106 atoms): 464 s on 16 vCPUs (AMD EPYC).", "searches for saddles and their ends with a learned potential, and not DFT, 3 runs (106 atoms): 44 to 157 s each on one shared H100.", "turning groups about their bonds, with no energies: 3 s on 4 vCPUs (AMD EPYC).", "checks of the proposed structures with the learned potential PET-MAD and D3(BJ) (106 atoms): 193 s on 8 vCPUs (AMD EPYC).", "r²SCAN+rVV10 search for saddles and their ends in the DFT code, with the learned potential PET-MAD choosing the steps (106 atoms): 1,364 s on 32 vCPUs (Intel Xeon).", "rev-vdW-DF2 single point of a molecule in the DFT code, with a search for lower electronic states, 2 runs (2 to 5 atoms): 42 to 46 s each on 8 vCPUs (Intel Xeon).", "optB88-vdW single point of a molecule in the DFT code, with a search for lower electronic states, 2 runs (2 to 5 atoms): 34 to 37 s each on 8 vCPUs (Intel Xeon).", "HSE06-D3(BJ) single point of a molecule in the DFT code, with a search for lower electronic states, 2 runs (2 to 5 atoms): 38 to 45 s each on 8 vCPUs (Intel Xeon).", "ωB97M-V single point of a molecule in the DFT code, with a search for lower electronic states, 2 runs (2 to 5 atoms): 118 to 125 s each on 8 vCPUs (Intel Xeon).", "rev-vdW-DF2 single point, with a search for lower electronic states, 2 runs (101 to 106 atoms): 26 to 35 s each on 16 vCPUs (AMD EPYC).", "optB88-vdW single point, with a search for lower electronic states, 2 runs (101 to 106 atoms): 44 to 125 s each on 16 vCPUs (AMD EPYC).", "HSE06-D3(BJ) single point, with a search for lower electronic states (101 atoms): 13 s on one H200.", "ωB97M-V single point, with a search for lower electronic states (101 atoms): 24 s on one H200.", "rev-vdW-DF2 single points on 4 structures in the DFT code, with a search for lower electronic states (106 atoms): 122 s on 16 vCPUs (AMD EPYC).", "optB88-vdW single points on 4 structures in the DFT code, with a search for lower electronic states (106 atoms): 136 s on 16 vCPUs (AMD EPYC).", "HSE06-D3(BJ) single points on 4 structures in the DFT code, with a search for lower electronic states (106 atoms): 623 s on 16 vCPUs (AMD EPYC).", "ωB97M-V single points on 4 structures in the DFT code, with a search for lower electronic states (106 atoms): 2,638 s on 16 vCPUs (Intel Xeon).", "r²SCAN+rVV10 force constants by finite differences in the DFT code, 5 runs (101 to 106 atoms): 174 to 1,502 s each on 16 vCPUs (AMD EPYC, Intel Xeon).", "r²SCAN+rVV10 force constants by finite differences in the DFT code, 2 runs (2 to 5 atoms): 31 to 286 s each on 8 vCPUs (AMD EPYC, Intel Xeon).", "HSE06-D3(BJ) single point, with a search for lower electronic states (106 atoms): 144 s on 16 vCPUs (AMD EPYC).", "ωB97M-V single point, with a search for lower electronic states (106 atoms): 1,394 s on 16 vCPUs (Intel Xeon)."]}